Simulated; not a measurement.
{"formula": "BaOs2F12", "space_group": "P-1", "property": "relaxed structure and formation energy", "method": {"name": "r²SCAN+rVV10", "program": "dft", "known_error": "On layered crystals in our tests, it missed measured formation enthalpies by 0.08 eV per atom and volumes by 1.9% on average; but in 131 F-rich crystals, r²SCAN+rVV10, mostly without a U, made every volume smaller than the measured one, by 6% on average. Its competing phases and elements may have used any of our builds. Put on one zero, their energies agreed within 0.13 meV per atom in nine of ten, but about one magnetic run in fifty ended in another state."}, "notes": ["The values with spin–orbit coupling rest on a further run, with no atom moved and the spins started along c. All the others leave it out.", "The hull is built from a list of measured and predicted phases of these elements, in the same method. Most of those were relaxed by a learned potential and then loosely by DFT, which in a few left the potential's cell as it was.", "In our tests the cohesive energies of 22 transition metals missed by 0.4 eV per atom on average, and a compound carries its elements' errors in proportion.", "A label such as F1 counts that element's sites, in the structure's order.", "The formation energy is relative to bcc Ba, hcp Os and F₂ molecules.", "Its gap is called direct or indirect in the zone of the magnetic cell, which is twice as large as the crystal's primitive cell and folds its bands.", "Without a U, the gap in r²SCAN+rVV10 of a compound with moments on an open d shell can be several times too narrow.", "With spin–orbit coupling a gap in r²SCAN+rVV10 is usually too narrow, so it needn't be nearer the real one than the gap without.", "The magnetic orders were compared without spin–orbit coupling, which is strong on Os, and can change which is lowest.", "r²SCAN+rVV10 can choose the wrong magnetic order, or give one to a crystal that really has none."], "values": {"formation_energy_eV_per_atom": -2.522, "energy_above_hull_meV_per_atom": 0, "cohesive_energy_eV_per_atom": 4.53, "band_gap_eV": 2.13, "gap_is_direct": false, "least_direct_gap_eV": 2.15, "density_g_per_cm3": 6.03, "volume_Å3_per_atom": 13.69, "magnetic_order": "antiferromagnetic", "kind_of_order_is_decided_in_this_method": true, "net_moment_μB_per_formula_unit": 0.0, "formation_energy_with_spin_orbit_eV_per_atom": -2.524, "band_gap_with_spin_orbit_eV": 1.81, "dimensions_of_bonding": 2, "is_polar": false, "nearest_neighbours_Å": {"Os–F": 1.84, "Ba–F": 2.76}, "neighbours": {"Ba": "12 F at 2.76 to 2.91 Å [BaF₁₂ cuboctahedron]", "Os": "6 F at 1.84 to 1.94 Å [OsF₆ octahedron, angles 84 to 94°]", "F1 and F6": "1 Os at 1.94 Å and 2 Ba at 2.78 to 2.91 Å", "F2 and F5": "1 Os at 1.89 to 1.90 Å and 1 Ba at 2.76 to 2.81 Å", "F3 and F4": "1 Os at 1.84 to 1.85 Å"}, "shortest_distances_of_other_pairs_Å": {"Ba–Os": 3.64}, "lowest_mixture_of_other_formulas": [{"formula": "BaOsF6", "space_group": "R-3", "share_of_atoms": 0.533, "formation_energy_eV_per_atom": -2.857, "structure_is_from": "OQMD"}, {"formula": "OsF6", "space_group": "Pnma", "share_of_atoms": 0.467, "formation_energy_eV_per_atom": -1.909, "structure_is_from": "the Materials Project"}], "energy_above_that_mixture_meV_per_atom": -107}, "structure": {"cell": {"a": 4.885, "b": 4.893, "c": 8.871, "alpha": 101.99, "beta": 92.09, "gamma": 97.3}, "sites": [["Ba", "1a", 0, 0, 0], ["Os", "2i", 0.3971, 0.3132, 0.7238], ["F", "2i", 0.1118, 0.4643, 0.8498], ["F", "2i", 0.1689, 0.9633, 0.6983], ["F", "2i", 0.2419, 0.3976, 0.55], ["F", "2i", 0.3204, 0.8436, 0.3801], ["F", "2i", 0.38, 0.3298, 0.2227], ["F", "2i", 0.4617, 0.7792, 0.0878]], "relaxed_in": "r²SCAN+rVV10", "before_relaxation": {"source": "a calculated one from the Open Quantum Materials Database", "space_group": "P1", "cell": {"a": 4.891, "b": 5.196, "c": 8.574, "alpha": 76.12, "beta": 78.65, "gamma": 62.51}, "sites": [["Ba", "1a", 0, 0, 0], ["Os", "1a", 0.316, 0.3007, 0.2631], ["Os", "1a", 0.4835, 0.498, 0.6734], ["F", "1a", 0.0532, 0.7276, 0.666], ["F", "1a", 0.1229, 0.1371, 0.4373], ["F", "1a", 0.1919, 0.6408, 0.3489], ["F", "1a", 0.3721, 0.2843, 0.8767], ["F", "1a", 0.4424, 0.971, 0.1537], ["F", "1a", 0.4814, 0.7726, 0.7911], ["F", "1a", 0.4927, 0.4889, 0.0738], ["F", "1a", 0.4959, 0.2033, 0.5804], ["F", "1a", 0.6239, 0.6696, 0.4772], ["F", "1a", 0.7285, 0.1088, 0.314], ["F", "1a", 0.9107, 0.2677, 0.7156], ["F", "1a", 0.9495, 0.4926, 0.1493]]}}, "notes_on_the_results": {"notes": ["DFT reaches this structure both by itself and after a learned potential has taken the relaxation's first steps. No distortion of lower symmetry was looked for, except any that an order of spins or orbitals brings, so the crystal may be unstable against one.", "The crystal's relaxation began in space group P1 with 15 atoms in the primitive cell, and ended within 0.03 Å of the higher symmetry of space group P-1.", "Through its 12 F, Ba shares faces with 2 Os, edges with 4 Ba, and corners with 6 Os. Through its 6 F, Os shares a face with 1 Ba, and corners with 3 Ba.", "The strongest bonds, judged by their lengths, form layers, and the shortest contact between those is F–F at 2.76 Å.", "No other structure of this formula was found to lie lower."]}, "run_times": {"relaxation_and_ground_state": ["The learned potential PET-MAD, first guess at the structure, which DFT may not use (15 atoms): 28 s on 4 vCPUs (Intel Xeon).", "r²SCAN+rVV10 single point, 25 runs (spin-polarised): from 5 s (30 atoms, 16 k-points, light settings) to 33 s (30 atoms, 60 k-points, light settings) on 16 vCPUs, summing to 6.7 min.", "r²SCAN+rVV10 single point, 6 runs (15 atoms, 32 k-points, light settings): from 21 s to 38 s (spin-polarised) on 4 vCPUs (Intel Xeon), summing to 2.8 min.", "r²SCAN+rVV10 relaxation, 7 runs (spin-polarised): from 18 s (15 atoms, 32 k-points, 2 steps) to 87 s (30 atoms, 96 k-points, 2 steps) on 16 vCPUs (Intel Xeon), summing to 6.2 min.", "r²SCAN+rVV10 single point with band energies, 3 runs (30 atoms, spin-polarised): from 31 s (18 k-points, bands at 15 k-points) to 2.5 min (96 k-points, bands at 106 k-points) on 16 vCPUs (Intel Xeon), summing to 4.1 min.", "r²SCAN+rVV10+SOC single point with band energies, 2 runs (30 atoms, 18 k-points): 52 s (with a search for the band edges over many further k-points) and 61 s (bands at 15 k-points) on 16 vCPUs (Intel Xeon).", "Together these used 5.3 vCPU-hours."]}}